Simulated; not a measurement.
{"material": "amorphous SiO₂/largely crystalline HfO₂ with an oxide layer of 75% Ba and 25% La", "family": "dipole layers between amorphous silica and largely crystalline hafnia", "design": {"dopant": "Ba", "codopant": "La", "share": 25}, "added_cations_1e14_per_cm2": {"Ba": 5.44, "La": 1.81}, "method": "Learned potentials made this structure. NEP89 quenched the two films, and PET-MAD relaxed them, and then, with every mass set to 25 u, melted the middle of the stack at 5000 K, held it at 3200 K for 4.5 ps, cooled it to 1400 K in 9 ps and then to 100 K, and relaxed it. r²SCAN at 500 eV (PAW, Γ point, dipole correction) then relaxed it for up to 12 steps, towards 0.12 eV/Å. Atoms tagged 0 stayed where the potentials put them, and those tagged 2 moved as one body. The undoped stacks' and crystalline oxides' values were calculated beforehand in the DFT code, with the same PAW files. A threshold shift is the vacuum step of a blank, which is the same stack with a layer of HfO₂, less this stack's.", "check_against_measurements": "This method missed its check: for six elements, differences between mean shifts were 0.32 V off, where 0.25 was allowed and predicting no change gives 0.44. That supports a large change's direction, and not its size. The other quantities are unchecked. No measured shift was compared for Ba.", "limits": "There is no silicon channel, gate metal or fixed charge, and the layer was put at the interface by hand. The potentials have no explicit long-range electrostatics. PET-MAD's energies favour large dipoles more than r²SCAN's do, so it probably exaggerates differences between layers. The slab's free faces can set its gap. The melt's height is fixed by an assumed volume for each oxide, which the added thickness mostly repeats.", "note": "This is one small glass. Its step scatters from glass to glass by 0.6 to 1.2 V, depending on the layer, so only the mean of many is a prediction. A state's shares are as the DFT code divides it among the atoms, and another division would give other shares.", "zero_of_the_shifts": "The blank only adds HfO₂ to HfO₂, which should shift nothing, yet its vacuum step lies 0.26 ± 0.05 V from that of the stack with no layer, for an unknown cause. So the zero of these shifts is unsure by about that much, and those from the blank were mostly more negative than the measured ones.", "threshold_shift_of_all_cells_V": {"mean": -1.266, "standard_error": 0.076, "cells": 128, "mean_from_the_stack_with_no_layer": -1.001}, "r2SCAN": {"vacuum_step_hafnia_less_silica_eV": 0.273, "slab_gap_eV": 4.085, "highest_filled_state_shares": {"O": 0.95, "Si": 0.0, "Hf": 0.05, "Ba": 0.0, "La": 0.0}, "lowest_empty_state_shares": {"O": 0.67, "Si": 0.19, "Hf": 0.03, "Ba": 0.04, "La": 0.07}, "threshold_shift_V": -1.223, "largest_force_left_eV_per_angstrom": 0.25, "dopants": {"Ba": {"effective_coordination_number": 5.92, "oxygen_bond_angstrom": 2.72, "share_of_its_oxygens_on_Si": 0.38, "share_of_its_oxygens_on_Hf": 0.65}, "La": {"effective_coordination_number": 5.69, "oxygen_bond_angstrom": 2.426, "share_of_its_oxygens_on_Si": 0.25, "share_of_its_oxygens_on_Hf": 0.75}}, "Si_O_Si_bridges": 45, "oxygens_on_one_Si": 7, "O_O_bonds": 0}, "structure_from_the_learned_potentials": {"cell_angstrom": [10.5, 10.5, 30.0], "elements": "O O O O Si O O Si O O O Si O O Si O O Si O O O O O O O O O O Si O Si O Si O O Si O Si O O O O Si O Si O O Si O O Si Si Si O O Si O O O O O Si Si O Si Si O Si Si Si O O O O O O O O O O Hf Hf Hf Hf Hf O Hf O O Hf Hf O O O O O O O O Hf O O O Hf Hf O Hf O O Hf Hf O Hf O O Hf O O O O O O Hf O O Hf Hf Hf O O Hf Hf Hf O Hf O O O O O O O O O Ba O Ba Ba O O Ba O La O Ba O La O O O Ba", "tags": "01000010101100001000110010110110011101110110101010101000111111100011011021212121222121112212122222112212122111122221211112211211211122221111122111111111111111111", "positions_angstrom": [[1.927, 1.31, 7.89], [8.41, 6.09, 12.198], [3.949, 4.829, 6.119], [0.362, 1.265, 5.769], [1.901, 1.433, 6.257], [4.692, 8.739, 5.635], [6.215, 5.772, 13.413], [2.369, 4.428, 6.249], [0.127, 9.831, 12.329], [0.579, 6.617, 7.693], [0.498, 6.628, 12.114], [4.625, 5.646, 13.191], [9.398, 4.539, 7.47], [5.057, 4.369, 8.32], [8.849, 8.543, 6.315], [2.846, 0.21, 5.743], [9.412, 7.972, 13.749], [0.757, 1.27, 9.007], [10.086, 7.746, 5.594], [2.122, 8.178, 6.114], [8.931, 10.476, 14.409], [6.488, 5.208, 10.464], [7.41, 8.107, 5.682], [7.438, 3.297, 8.695], [5.439, 2.829, 10.496], [5.612, 6.641, 6.929], [4.465, 7.94, 9.76], [2.396, 8.775, 11.336], [5.364, 5.053, 6.889], [1.628, 4.399, 11.692], [4.467, 2.799, 11.867], [6.166, 9.104, 7.753], [8.04, 3.655, 7.218], [1.058, 0.017, 9.956], [0.094, 5.202, 9.801], [8.997, 8.237, 9.466], [9.86, 1.13, 8.202], [10.116, 9.501, 13.924], [4.984, 1.826, 12.999], [0.659, 2.46, 10.144], [2.357, 2.89, 5.696], [8.265, 6.852, 9.797], [7.34, 6.457, 11.051], [6.804, 4.389, 6.408], [1.446, 2.814, 11.604], [1.598, 4.3, 7.705], [7.008, 10.369, 12.306], [5.981, 8.136, 6.445], [2.945, 2.184, 11.51], [1.528, 5.65, 5.494], [6.812, 9.499, 11.009], [9.491, 1.085, 6.615], [6.094, 3.939, 9.512], [8.904, 10.156, 6.163], [3.611, 9.394, 7.941], [0.962, 7.053, 6.176], [3.952, 5.721, 14.665], [2.408, 6.43, 10.277], [8.19, 9.512, 10.099], [10.479, 8.265, 10.116], [4.295, 4.343, 12.295], [9.7, 6.523, 13.075], [3.407, 7.535, 10.923], [8.875, 8.168, 7.889], [4.966, 9.235, 8.832], [0.256, 5.11, 8.208], [4.092, 6.956, 12.283], [1.139, 5.707, 10.94], [3.306, 9.262, 6.341], [0.89, 9.3, 10.995], [5.629, 10.123, 10.026], [8.444, 2.309, 6.395], [2.512, 6.525, 24.444], [2.518, 10.404, 20.903], [2.508, 1.276, 24.446], [1.083, 2.36, 16.392], [6.01, 8.965, 24.502], [9.586, 10.368, 20.724], [4.257, 1.315, 22.492], [2.537, 3.318, 14.459], [9.51, 5.154, 22.972], [4.26, 2.569, 24.076], [0.761, 7.817, 24.074], [0.511, 3.683, 14.889], [7.759, 7.818, 24.074], [4.557, 8.083, 16.814], [0.894, 4.715, 19.667], [9.597, 5.026, 20.757], [7.759, 1.318, 22.491], [0.76, 2.567, 24.075], [0.754, 1.049, 20.324], [2.51, 8.966, 24.506], [0.908, 9.404, 14.861], [0.761, 4.039, 22.686], [0.756, 1.317, 22.49], [2.51, 3.717, 24.504], [9.508, 6.522, 24.444], [7.757, 6.568, 22.489], [7.647, 3.215, 13.24], [5.249, 10.005, 17.193], [6.008, 6.524, 24.444], [9.51, 3.713, 24.497], [0.872, 6.451, 18.832], [2.512, 10.404, 22.977], [2.342, 2.043, 17.974], [6.01, 1.276, 24.446], [6.01, 5.154, 22.973], [6.704, 8.887, 18.038], [0.157, 2.777, 19.348], [7.74, 4.918, 20.018], [4.2, 4.773, 19.611], [7.759, 9.291, 22.686], [6.01, 10.404, 22.976], [9.51, 8.962, 24.497], [6.01, 3.716, 24.501], [5.926, 2.953, 17.54], [4.258, 6.566, 22.487], [5.881, 10.342, 20.767], [5.929, 4.879, 20.828], [4.983, 4.87, 17.579], [9.76, 5.355, 14.168], [4.26, 4.039, 22.687], [4.259, 7.816, 24.074], [6.615, 1.099, 17.15], [3.928, 2.448, 16.708], [7.76, 2.569, 24.075], [4.237, 1.074, 20.346], [7.643, 4.592, 14.694], [4.26, 9.289, 22.687], [2.529, 5.122, 20.788], [5.938, 6.847, 17.652], [3.283, 4.328, 15.966], [9.511, 10.404, 22.974], [0.764, 9.29, 22.688], [2.51, 5.154, 22.974], [7.759, 4.04, 22.685], [3.889, 0.36, 18.422], [7.572, 3.657, 18.522], [2.54, 2.228, 20.06], [9.11, 3.355, 15.573], [2.517, 4.151, 18.252], [9.51, 1.272, 24.447], [0.759, 6.565, 22.49], [1.435, 5.14, 15.918], [2.826, 0.805, 14.234], [0.505, 2.418, 12.858], [8.683, 1.873, 11.475], [6.597, 8.196, 14.301], [4.996, 2.754, 19.407], [6.611, 7.894, 11.444], [9.324, 1.543, 17.361], [4.492, 6.688, 19.258], [7.643, 8.925, 20.176], [7.432, 6.649, 19.176], [1.734, 7.586, 16.602], [6.292, 3.446, 15.602], [6.779, 1.356, 14.413], [5.144, 10.286, 15.233], [1.099, 0.43, 18.462], [7.055, 6.261, 16.056], [2.491, 7.835, 20.484]]}, "structure_after_r2SCAN": {"cell_angstrom": [10.5, 10.5, 30.0], "elements": "O O O O Si O O Si O O O Si O O Si O O Si O O O O O O O O O O Si O Si O Si O O Si O Si O O O O Si O Si O O Si O O Si Si Si O O Si O O O O O Si Si O Si Si O Si Si Si O O O O O O O O O O Hf Hf Hf Hf Hf O Hf O O Hf Hf O O O O O O O O Hf O O O Hf Hf O Hf O O Hf Hf O Hf O O Hf O O O O O O Hf O O Hf Hf Hf O O Hf Hf Hf O Hf O O O O O O O O O Ba O Ba Ba O O Ba O La O Ba O La O O O Ba", "tags": "01000010101100001000110010110110011101110110101010101000111111100011011021212121222121112212122222112212122111122221211112211211211122221111122111111111111111111", "positions_angstrom": [[1.927, 1.31, 7.89], [8.509, 6.275, 12.274], [3.949, 4.829, 6.119], [0.362, 1.265, 5.769], [1.901, 1.433, 6.257], [4.692, 8.739, 5.635], [6.248, 5.948, 12.689], [2.369, 4.428, 6.249], [0.182, 9.634, 12.354], [0.579, 6.617, 7.693], [0.637, 6.619, 12.037], [4.673, 5.596, 12.857], [9.398, 4.539, 7.47], [5.057, 4.369, 8.32], [8.849, 8.543, 6.315], [2.846, 0.21, 5.743], [9.779, 7.737, 13.982], [0.757, 1.27, 9.007], [10.086, 7.746, 5.594], [2.122, 8.178, 6.114], [9.007, 10.184, 14.442], [6.553, 5.165, 10.398], [7.41, 8.107, 5.682], [7.438, 3.297, 8.695], [5.515, 2.709, 10.362], [5.612, 6.641, 6.929], [4.506, 7.885, 9.686], [2.392, 8.757, 11.127], [5.364, 5.053, 6.889], [1.674, 4.354, 11.631], [4.513, 2.708, 11.693], [6.166, 9.104, 7.753], [8.04, 3.655, 7.218], [0.945, 0.054, 10.016], [0.058, 5.178, 9.795], [8.905, 8.191, 9.48], [9.86, 1.13, 8.202], [10.284, 9.338, 13.957], [5.045, 1.768, 12.837], [0.703, 2.525, 10.036], [2.357, 2.89, 5.696], [8.113, 6.894, 9.929], [7.18, 6.439, 11.277], [6.804, 4.389, 6.408], [1.526, 2.763, 11.481], [1.598, 4.3, 7.705], [7.181, 10.545, 12.123], [5.981, 8.136, 6.445], [3.005, 2.12, 11.288], [1.528, 5.65, 5.494], [6.834, 9.567, 10.941], [9.491, 1.085, 6.615], [6.104, 3.939, 9.488], [8.904, 10.156, 6.163], [3.611, 9.394, 7.941], [0.962, 7.053, 6.176], [4.339, 5.449, 14.418], [2.395, 6.372, 10.071], [8.162, 9.557, 9.976], [10.425, 8.231, 10.06], [4.342, 4.284, 11.99], [9.894, 6.416, 13.053], [3.36, 7.488, 10.757], [8.875, 8.168, 7.889], [4.966, 9.235, 8.832], [0.256, 5.11, 8.208], [3.885, 6.88, 12.162], [1.19, 5.657, 10.861], [3.306, 9.262, 6.341], [0.846, 9.233, 10.937], [5.576, 10.149, 10.019], [8.444, 2.309, 6.395], [2.649, 6.047, 24.023], [2.662, 9.948, 20.474], [2.645, 0.798, 24.026], [1.31, 1.996, 15.998], [6.146, 8.488, 24.082], [9.74, 9.898, 20.289], [4.394, 0.838, 22.072], [2.775, 3.088, 14.121], [9.647, 4.676, 22.552], [4.397, 2.091, 23.656], [0.898, 7.34, 23.653], [0.779, 3.422, 14.626], [7.896, 7.34, 23.653], [4.681, 7.736, 16.476], [1.039, 4.279, 19.242], [9.766, 4.575, 20.355], [7.896, 0.84, 22.071], [0.897, 2.09, 23.654], [0.912, 0.611, 19.901], [2.647, 8.488, 24.085], [1.091, 9.4, 14.86], [0.898, 3.562, 22.265], [0.893, 0.839, 22.07], [2.647, 3.239, 24.083], [9.646, 6.044, 24.024], [7.894, 6.09, 22.069], [7.776, 3.183, 13.02], [5.396, 9.637, 16.823], [6.145, 6.047, 24.023], [9.647, 3.236, 24.077], [1.007, 6.034, 18.452], [2.649, 9.926, 22.557], [2.532, 1.645, 17.588], [6.146, 0.798, 24.026], [6.147, 4.676, 22.552], [6.882, 8.485, 17.587], [0.332, 2.331, 18.905], [7.898, 4.522, 19.674], [4.345, 4.374, 19.269], [7.896, 8.813, 22.266], [6.147, 9.927, 22.556], [9.647, 8.484, 24.077], [6.147, 3.238, 24.08], [6.119, 2.546, 17.287], [4.395, 6.088, 22.066], [6.011, 9.887, 20.342], [6.066, 4.459, 20.427], [5.182, 4.483, 17.26], [10.011, 5.093, 13.943], [4.396, 3.561, 22.266], [4.396, 7.338, 23.654], [6.781, 0.715, 16.798], [4.138, 2.09, 16.325], [7.897, 2.091, 23.654], [4.369, 0.621, 19.964], [8.002, 4.295, 14.618], [4.397, 8.811, 22.267], [2.652, 4.677, 20.385], [6.048, 6.477, 17.323], [3.564, 4.018, 15.668], [9.648, 9.926, 22.554], [0.901, 8.812, 22.267], [2.647, 4.676, 22.553], [7.896, 3.563, 22.264], [4.031, -0.025, 18.013], [7.763, 3.235, 18.222], [2.677, 1.786, 19.677], [9.378, 3.093, 15.394], [2.707, 3.736, 17.884], [9.647, 0.794, 24.026], [0.896, 6.087, 22.069], [1.741, 4.874, 15.622], [2.989, 0.538, 13.951], [0.605, 2.276, 12.705], [8.619, 2.014, 11.093], [6.958, 8.019, 14.207], [5.114, 2.333, 19.076], [6.576, 8.044, 11.486], [9.552, 1.027, 16.93], [4.6, 6.299, 18.883], [7.827, 8.521, 19.758], [7.56, 6.236, 18.791], [1.89, 7.332, 16.332], [6.564, 3.164, 15.411], [6.868, 1.165, 14.185], [5.29, 9.96, 14.88], [1.278, -0.005, 18.044], [7.218, 5.942, 15.697], [2.588, 7.379, 20.139]]}, "run_times": ["melt and quench of 2 cells with the learned potential PET-MAD, 64 runs (161 atoms): 2,527 to 5,559 s each on 4 vCPUs (AMD EPYC, Intel Xeon).", "r²SCAN relaxation, 128 runs (161 atoms): 138 to 1,475 s each on 16 vCPUs (AMD EPYC, Intel Xeon).", "HSE06 single point, 4 runs (161 atoms): 414 to 770 s each on 16 vCPUs (AMD EPYC, Intel Xeon)."]}